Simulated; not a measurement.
{"formula": "Mg3Al14O24", "space_group": "Cm", "property": "piezoelectric response", "method": {"name": "r²SCAN, from the Berry phases and stresses of strained cells, the Born charges and the vibrations at Γ, at 0 K", "program": "dft", "known_error": "In our tests of r²SCAN on three crystals like wurtzite, d₃₃ was 2 to 20% from the measured one, and a soft crystal's coefficients, or those whose electrons' and atoms' parts largely cancel, can be much further off."}, "notes": ["The coefficients are the independent ones of one domain, in Voigt's notation, with x along a and y in the plane of a and b. e is for a held strain, and d for a free crystal. Both change sign in the inverted crystal.", "The remaining notes are on the crystal's structure and ground state.", "The gap in r²SCAN is typically 20 to 30% too narrow, by our tests."], "values": {"largest_longitudinal_e_C_per_m2": 0.23, "largest_longitudinal_d_pC_per_N": 0.7, "largest_shear_d_pC_per_N": 1.2, "size_of_hydrostatic_d_pC_per_N": 0.4, "largest_longitudinal_g_mV_m_per_N": 9.8, "largest_thickness_coupling_k2_percent": 0.2, "largest_shear_thickness_coupling_k2_percent": 0.2, "largest_clamped_film_e31f_C_per_m2": 0.21, "largest_harvesting_figure_GPa": 0.57, "e_C_per_m2": {"e11": -0.13, "e12": 0.07, "e13": 0.02, "e15": 0.06, "e24": -0.06, "e26": 0.06, "e31": 0.12, "e32": -0.1, "e33": 0.2, "e35": 0.05}, "d_pC_per_N": {"d11": -0.4, "d12": 0.3, "d13": 0.0, "d15": 0.6, "d24": -0.3, "d26": 0.7, "d31": 0.2, "d32": -0.6, "d33": 0.7, "d35": 0.0}, "elastic_constants_GPa": {"C11": 384, "C12": 90.5, "C13": 116, "C22": 396, "C23": 137, "C33": 346, "C44": 148, "C55": 112, "C66": 79.0, "C15": -11.8, "C25": -33.1, "C35": 51.8, "C46": -31.0}}, "structure": {"cell": {"a": 18.573, "b": 5.679, "c": 8.019, "beta": 114.62}, "sites": [["Mg", "2a", 0, 0, 0], ["Mg", "2a", 0.1724, 0, 0.4174], ["Mg", "2a", 0.5067, 0, 0.755], ["Al", "2a", 0.0913, 0, 0.7106], ["Al", "2a", 0.3333, 0, 0.3383], ["Al", "2a", 0.4166, 0, 0.0467], ["Al", "2a", 0.588, 0, 0.2076], ["Al", "2a", 0.668, 0, 0.672], ["Al", "2a", 0.752, 0, 0.3736], ["Al", "2a", 0.8396, 0, 0.0851], ["Al", "2a", 0.9195, 0, 0.5448], ["Al", "4b", 0.004, 0.2481, 0.3804], ["Al", "4b", 0.1732, 0.2453, 0.0374], ["Al", "4b", 0.3337, 0.242, 0.7231], ["O", "2a", 0.0773, 0, 0.462], ["O", "2a", 0.0963, 0, 0.953], ["O", "2a", 0.2467, 0, 0.1356], ["O", "2a", 0.2669, 0, 0.6333], ["O", "2a", 0.4134, 0, 0.8079], ["O", "2a", 0.4235, 0, 0.2989], ["O", "2a", 0.5816, 0, 0.4526], ["O", "2a", 0.5979, 0, 0.9872], ["O", "2a", 0.7517, 0, 0.1263], ["O", "2a", 0.7557, 0, 0.6238], ["O", "2a", 0.9064, 0, 0.7604], ["O", "2a", 0.9242, 0, 0.3048], ["O", "4b", 0.0005, 0.2216, 0.608], ["O", "4b", 0.0052, 0.2798, 0.151], ["O", "4b", 0.1614, 0.2519, 0.7937], ["O", "4b", 0.1711, 0.2807, 0.279], ["O", "4b", 0.3358, 0.2706, 0.4615], ["O", "4b", 0.3471, 0.2528, 0.9654]], "relaxed_in": "r²SCAN", "starting_structure": "a calculated one from the Materials Project"}, "ground_state": {"method": "r²SCAN", "program": "dft", "energy_above_hull_meV_per_atom": 21, "magnetic_order": "none"}, "notes_on_the_results": {"notes": ["The longitudinal e is largest in size along (x, y, z) = (0.30, 0.00, 0.95), at +0.23 C/m². Of that, +0.02 comes from the electrons with the atoms held, and +0.21 from the atoms' shifts.", "A plate's most nearly longitudinal thickness vibration has a coupling k² of up to 0.2%, with the plate's normal along (x, y, z) = (0.22, 0.00, 0.98). Along it, the static permittivity with the cell held is 8.4, and the stiffness against stretching is 387 GPa. A shear thickness vibration's k² is up to 0.2%, with the normal along (x, y, z) = (−0.41, 0.51, 0.76). Its motion is along (x, y, z) = (0.21, 0.74, −0.64), with an e of 0.13 C/m² in size and a stiffness at zero field of 97.0 GPa. The static permittivity along that normal is 8.5.", "In a film that its substrate holds in the plane, the transverse coefficient e₃₁,f, which is the charge on its faces for a stretch in the plane, is up to 0.21 C/m² in size, with the film's normal along (x, y, z) = (−0.48, 0.00, 0.87). With that normal, e₃₁,f is −0.21 C/m² for a stretch along (x, y, z) = (0.00, 1.00, 0.00), against +0.10 for one across that. Of the −0.21, −0.01 comes from the electrons with the atoms held, and −0.20 from the atoms' shifts. The harvesting figure e₃₁,f²/ε is up to 0.57 GPa, with the normal along (x, y, z) = (−0.49, 0.00, 0.87), where the film's relative permittivity is 8.6.", "In size, the largest longitudinal d is 0.7 pC/N, along (x, y, z) = (−0.08, 0.00, 1.00). The largest voltage coefficient g of a plate with electrodes on its faces, which is d over the free crystal's permittivity, both along its normal, is 9.8 mV m/N, along (x, y, z) = (−0.02, 0.00, 1.00). The largest shear coefficient of any cut is 1.2 pC/N in size, with the field along (x, y, z) = (−0.44, 0.54, 0.72), and the shear in a plane that contains the field. The hydrostatic coefficient, which is the polarisation that an equal pressure on all sides gives, is 0.4 pC/N in size."]}, "run_times": {"this_property": ["r²SCAN DFPT Γ-point phonons, permittivity and Born charges with their ground state (41 atoms, 24 k-points, further k-points of its own for the field's response): 1.9 min on 16 vCPUs (AMD EPYC).", "r²SCAN single point with Berry-phase polarisation, 5 runs (41 atoms, 75 k-points): 67 s to 2.0 min each on 16 vCPUs (AMD EPYC), summing to 7.4 min.", "r²SCAN single point with Berry-phase polarisation, 3 runs (41 atoms, 75 k-points): 4.2 min each on 4 vCPUs (Intel Xeon), summing to 13 min.", "r²SCAN single point with Berry-phase polarisation (41 atoms, 75 k-points): 10 s on one H100 GPU.", "Together these used 3.3 vCPU-hours and 10 s of an H100."]}}